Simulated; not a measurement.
{"series": "The ions of YCl2X, in the gas", "what_changes": "the ligand X", "about": "These values are gathered from the members' own records, and the series may have further members that aren't given here. A pair of members is compared in the methods that have both. The methods disagree on it if two put it in opposite orders, each by more than any stated margin, and it's otherwise too close to tell if one is within that margin. Signs are counted likewise. A percentage is null where the mean size is within the margin. Agreement between methods doesn't show that they're right.", "quantities": [{"quantity": "the vertical ionisation energy, in eV", "methods_and_checks": ["Single points in PySCF, in a triple-zeta basis with diffuse functions (quadruple zeta for CCSD(T)), on ωB97X-D3(BJ) structures, with a shared spin–orbit shift and, unless the value is vertical, zero-point energy. A member may never have been made. The check that follows covers only the members that are marked as within it. On 24 measured vertical ionisation energies of transition metals' compounds (d⁰ and d¹⁰ halides and oxides, metallocenes and two carbonyls), ωB97M-V is off by a mean of 0.22 eV (2.3%), which passes the limit of 5% that was set beforehand, as do its trends."], "members": [{"member": "YHCl2 (X = H)", "ωB97M-V": 10.32, "PBE0-D3(BJ)": 9.98, "r²SCAN-D4": 9.78, "B2GP-PLYP-D3(BJ)": 10.08, "CCSD(T)": 10.18}, {"member": "YMeCl2 (X = Me)", "ωB97M-V": 9.59, "PBE0-D3(BJ)": 9.39, "r²SCAN-D4": 9.2, "B2GP-PLYP-D3(BJ)": 9.47, "CCSD(T)": 9.55}, {"member": "YEtCl2 (X = Et)", "note": "YEtCl2 has 1 further Y–C contact at a bonding distance (2.68 Å) and 1 further Y–H contact at a bonding distance (2.26 Å).", "ωB97M-V": 9.02, "PBE0-D3(BJ)": 8.86, "r²SCAN-D4": 8.71, "B2GP-PLYP-D3(BJ)": 8.92, "CCSD(T)": 8.99}, {"member": "Y(iPr)Cl2 (X = iPr, isopropyl)", "note": "Y(iPr)Cl2 has 2 further Y–C contacts at a bonding distance (2.76, 2.78 Å) and 2 further Y–H contacts at a bonding distance (2.44, 2.47 Å).", "ωB97M-V": 8.49, "PBE0-D3(BJ)": 8.34, "r²SCAN-D4": 8.21, "B2GP-PLYP-D3(BJ)": 8.42, "CCSD(T)": 8.5}, {"member": "Y(tBu)Cl2 (X = tBu, tert-butyl)", "note": "Y(tBu)Cl2 has 1 further Y–C contact at a bonding distance (2.55 Å).", "ωB97M-V": 8.06, "PBE0-D3(BJ)": 7.92, "r²SCAN-D4": 7.78, "B2GP-PLYP-D3(BJ)": 8.01, "CCSD(T)": 8.09}, {"member": "Y(vinyl)Cl2 (X = vinyl, vinyl)", "note": "Y(vinyl)Cl2 has 1 further Y–C contact at a bonding distance (2.60 Å) and 1 further Y–H contact at a bonding distance (2.30 Å).", "ωB97M-V": 9.99, "PBE0-D3(BJ)": 9.73, "r²SCAN-D4": 9.51, "B2GP-PLYP-D3(BJ)": 9.91, "CCSD(T)": 9.92}, {"member": "YPhCl2 (X = Ph)", "note": "YPhCl2 has 1 further Y–C contact at a bonding distance (2.65 Å) and 1 further Y–H contact at a bonding distance (2.36 Å).", "ωB97M-V": 9.34, "PBE0-D3(BJ)": 9.1, "r²SCAN-D4": 8.9, "B2GP-PLYP-D3(BJ)": 9.27, "CCSD(T)": 9.3}, {"member": "Y(SiH3)Cl2 (X = SiH3, silyl)", "ωB97M-V": 9.04, "PBE0-D3(BJ)": 8.84, "r²SCAN-D4": 8.7, "B2GP-PLYP-D3(BJ)": 8.88, "CCSD(T)": 8.99}, {"member": "YFCl2 (X = F)", "ωB97M-V": 11.61, "PBE0-D3(BJ)": 11.12, "r²SCAN-D4": 10.89, "B2GP-PLYP-D3(BJ)": 11.44, "CCSD(T)": 11.68}, {"member": "YCl3 (X = Cl)", "ωB97M-V": 11.57, "PBE0-D3(BJ)": 10.98, "r²SCAN-D4": 10.68, "B2GP-PLYP-D3(BJ)": 11.35, "CCSD(T)": 11.66}, {"member": "YCl2Br (X = Br)", "ωB97M-V": 10.89, "PBE0-D3(BJ)": 10.58, "r²SCAN-D4": 10.33, "B2GP-PLYP-D3(BJ)": 10.9, "CCSD(T)": 10.97}, {"member": "YCl2I (X = I)", "ωB97M-V": 9.87, "PBE0-D3(BJ)": 9.82, "r²SCAN-D4": 9.67, "B2GP-PLYP-D3(BJ)": 9.89, "CCSD(T)": 9.94}, {"member": "YCl2(NCO) (X = NCO, isocyanato)", "ωB97M-V": 10.92, "PBE0-D3(BJ)": 10.56, "r²SCAN-D4": 10.22, "B2GP-PLYP-D3(BJ)": 11.04, "CCSD(T)": 10.98}, {"member": "YCl2(NHMe) (X = NHMe, methylamido)", "ωB97M-V": 9.07, "PBE0-D3(BJ)": 8.95, "r²SCAN-D4": 8.86, "B2GP-PLYP-D3(BJ)": 9.09, "CCSD(T)": 9.17}, {"member": "YCl2(NHtBu) (X = NHtBu, tert-butylamido)", "ωB97M-V": 8.8, "PBE0-D3(BJ)": 8.64, "r²SCAN-D4": 8.57, "B2GP-PLYP-D3(BJ)": 8.82, "CCSD(T)": 8.91}, {"member": "YCl2(NMe2) (X = NMe2, dimethylamido)", "ωB97M-V": 8.53, "PBE0-D3(BJ)": 8.42, "r²SCAN-D4": 8.34, "B2GP-PLYP-D3(BJ)": 8.58, "CCSD(T)": 8.66}, {"member": "YCl2(NEtMe) (X = NEtMe, ethylmethylamido)", "ωB97M-V": 8.44, "PBE0-D3(BJ)": 8.31, "r²SCAN-D4": 8.24, "B2GP-PLYP-D3(BJ)": 8.49, "CCSD(T)": 8.57}, {"member": "YCl2(NEt2) (X = NEt2, diethylamido)", "note": "YCl2(NEt2) has 2 further Y–C contacts at a bonding distance (2.93, 2.98 Å).", "ωB97M-V": 8.09, "PBE0-D3(BJ)": 7.93, "r²SCAN-D4": 7.84, "B2GP-PLYP-D3(BJ)": 8.12, "CCSD(T)": 8.21}, {"member": "YCl2(NiPr2) (X = NiPr2, diisopropylamido)", "note": "YCl2(NiPr2) has 2 further Y–C contacts at a bonding distance (2.89 Å).", "ωB97M-V": 7.97, "PBE0-D3(BJ)": 7.8, "r²SCAN-D4": 7.71, "B2GP-PLYP-D3(BJ)": 7.99}, {"member": "YCl2(OMe) (X = OMe, methoxo)", "ωB97M-V": 10.57, "PBE0-D3(BJ)": 10.13, "r²SCAN-D4": 9.78, "B2GP-PLYP-D3(BJ)": 10.68, "CCSD(T)": 10.74}, {"member": "YCl2(OEt) (X = OEt, ethoxo)", "ωB97M-V": 10.38, "PBE0-D3(BJ)": 9.98, "r²SCAN-D4": 9.63, "B2GP-PLYP-D3(BJ)": 10.52, "CCSD(T)": 10.58}, {"member": "YCl2(OiPr) (X = OiPr, isopropoxo)", "ωB97M-V": 10.24, "PBE0-D3(BJ)": 9.86, "r²SCAN-D4": 9.53, "B2GP-PLYP-D3(BJ)": 10.38, "CCSD(T)": 10.43}, {"member": "YCl2(OtBu) (X = OtBu, tert-butoxo)", "ωB97M-V": 10.13, "PBE0-D3(BJ)": 9.77, "r²SCAN-D4": 9.45, "B2GP-PLYP-D3(BJ)": 10.26, "CCSD(T)": 10.31}, {"member": "YCl2(OSiMe3) (X = OSiMe3, trimethylsiloxo)", "ωB97M-V": 10.22, "PBE0-D3(BJ)": 9.78, "r²SCAN-D4": 9.41, "B2GP-PLYP-D3(BJ)": 10.17, "CCSD(T)": 10.39}, {"member": "YCl2(SH) (X = SH, sulfanyl)", "ωB97M-V": 10.05, "PBE0-D3(BJ)": 9.97, "r²SCAN-D4": 9.87, "B2GP-PLYP-D3(BJ)": 9.99, "CCSD(T)": 10.09}, {"member": "YCl2(SMe) (X = SMe, methanethiolato)", "ωB97M-V": 9.35, "PBE0-D3(BJ)": 9.26, "r²SCAN-D4": 9.21, "B2GP-PLYP-D3(BJ)": 9.32, "CCSD(T)": 9.42}], "agreement": {"margin": 0.05, "all methods": {"on_each_member's_sign": {"agree": 26, "disagree": 0}, "on_each_pair's_order": {"agree": 292, "disagree": 18, "too_close_to_tell": 15}}, "PBE0-D3(BJ) against ωB97M-V": {"on_each_member's_sign": {"agree": 26, "disagree": 0}, "on_each_pair's_order": {"agree": 302, "disagree": 4, "too_close_to_tell": 19}, "mean_difference": -0.251, "mean_absolute_difference_as_percent_of_the_mean_size": 2.6, "mean_absolute_difference_in_changes_between_members_as_percent_of_their_mean_size": 13.5}, "r²SCAN-D4 against ωB97M-V": {"on_each_member's_sign": {"agree": 26, "disagree": 0}, "on_each_pair's_order": {"agree": 296, "disagree": 13, "too_close_to_tell": 16}, "mean_difference": -0.443, "mean_absolute_difference_as_percent_of_the_mean_size": 4.6, "mean_absolute_difference_in_changes_between_members_as_percent_of_their_mean_size": 22.5}, "B2GP-PLYP-D3(BJ) against ωB97M-V": {"on_each_member's_sign": {"agree": 26, "disagree": 0}, "on_each_pair's_order": {"agree": 309, "disagree": 4, "too_close_to_tell": 12}, "mean_difference": -0.0215, "mean_absolute_difference_as_percent_of_the_mean_size": 0.9, "mean_absolute_difference_in_changes_between_members_as_percent_of_their_mean_size": 10.1}, "CCSD(T) against ωB97M-V": {"on_each_member's_sign": {"agree": 25, "disagree": 0}, "on_each_pair's_order": {"agree": 286, "disagree": 3, "too_close_to_tell": 11}, "mean_difference": 0.066, "mean_absolute_difference_as_percent_of_the_mean_size": 1.0, "mean_absolute_difference_in_changes_between_members_as_percent_of_their_mean_size": 8.8}}}, {"quantity": "the adiabatic ionisation energy, in eV", "methods_and_checks": ["Single points in PySCF, in a triple-zeta basis with diffuse functions (quadruple zeta for CCSD(T)), on ωB97X-D3(BJ) structures, with a shared spin–orbit shift and, unless the value is vertical, zero-point energy. A member may never have been made. Each ion has the lowest form that any start reached. Other isomers weren't searched for, and may lie lower. The check that follows covers only the members that are marked as within it. On 23 measured adiabatic ionisation energies of transition metals' compounds (small oxides, carbonyls, Cp compounds and three monofluorides), ωB97M-V is off by a mean of 0.22 eV (2.9%), which passes the limit of 5% that was set beforehand, as do its trends."], "members": [{"member": "YHCl2 (X = H)", "ωB97M-V": 9.52, "PBE0-D3(BJ)": 9.25, "r²SCAN-D4": 9.24, "B2GP-PLYP-D3(BJ)": 9.29, "CCSD(T)": 9.49}, {"member": "YMeCl2 (X = Me)", "ωB97M-V": 8.64, "PBE0-D3(BJ)": 8.5, "r²SCAN-D4": 8.35, "B2GP-PLYP-D3(BJ)": 8.54, "CCSD(T)": 8.62}, {"member": "YEtCl2 (X = Et)", "note": "YEtCl2 has 1 further Y–C contact at a bonding distance (2.68 Å) and 1 further Y–H contact at a bonding distance (2.26 Å).", "ωB97M-V": 8.08, "PBE0-D3(BJ)": 7.95, "r²SCAN-D4": 7.82, "B2GP-PLYP-D3(BJ)": 8.01, "CCSD(T)": 8.1}, {"member": "Y(iPr)Cl2 (X = iPr, isopropyl)", "note": "Y(iPr)Cl2 has 2 further Y–C contacts at a bonding distance (2.76, 2.78 Å) and 2 further Y–H contacts at a bonding distance (2.44, 2.47 Å).", "ωB97M-V": 7.62, "PBE0-D3(BJ)": 7.47, "r²SCAN-D4": 7.37, "B2GP-PLYP-D3(BJ)": 7.58, "CCSD(T)": 7.68}, {"member": "Y(tBu)Cl2 (X = tBu, tert-butyl)", "note": "Y(tBu)Cl2 has 1 further Y–C contact at a bonding distance (2.55 Å).", "ωB97M-V": 7.28, "PBE0-D3(BJ)": 7.13, "r²SCAN-D4": 7.02, "B2GP-PLYP-D3(BJ)": 7.26, "CCSD(T)": 7.37}, {"member": "Y(vinyl)Cl2 (X = vinyl, vinyl)", "note": "Y(vinyl)Cl2 has 1 further Y–C contact at a bonding distance (2.60 Å) and 1 further Y–H contact at a bonding distance (2.30 Å). Y(vinyl)Cl2⁺ has 1 stretched or broken Y–H bond (3.23 Å). So this value isn't comparable with an intact ion's.", "ωB97M-V": 8.74, "PBE0-D3(BJ)": 8.57, "r²SCAN-D4": 8.48, "B2GP-PLYP-D3(BJ)": 8.69, "CCSD(T)": 8.79}, {"member": "YPhCl2 (X = Ph)", "note": "YPhCl2 has 1 further Y–C contact at a bonding distance (2.65 Å) and 1 further Y–H contact at a bonding distance (2.36 Å). YPhCl2⁺ has 1 stretched or broken Y–H bond (3.49 Å) and 3 new Y–C contacts at a bonding distance (2.77, 2.80 Å). So this value isn't comparable with an intact ion's.", "ωB97M-V": 7.77, "PBE0-D3(BJ)": 7.7, "r²SCAN-D4": 7.6, "B2GP-PLYP-D3(BJ)": 7.75, "CCSD(T)": 7.81}, {"member": "Y(SiH3)Cl2 (X = SiH3, silyl)", "ωB97M-V": 8.28, "PBE0-D3(BJ)": 8.03, "r²SCAN-D4": 7.93, "B2GP-PLYP-D3(BJ)": 8.05, "CCSD(T)": 8.22}, {"member": "YFCl2 (X = F)", "ωB97M-V": 10.51, "PBE0-D3(BJ)": 10.33, "r²SCAN-D4": 10.24, "B2GP-PLYP-D3(BJ)": 10.53, "CCSD(T)": 10.63}, {"member": "YCl3 (X = Cl)", "ωB97M-V": 10.6, "PBE0-D3(BJ)": 10.4, "r²SCAN-D4": 10.32, "B2GP-PLYP-D3(BJ)": 10.6, "CCSD(T)": 10.72}, {"member": "YCl2Br (X = Br)", "ωB97M-V": 10.17, "PBE0-D3(BJ)": 10.01, "r²SCAN-D4": 9.96, "B2GP-PLYP-D3(BJ)": 10.19, "CCSD(T)": 10.3}, {"member": "YCl2I (X = I)", "ωB97M-V": 9.47, "PBE0-D3(BJ)": 9.38, "r²SCAN-D4": 9.33, "B2GP-PLYP-D3(BJ)": 9.49, "CCSD(T)": 9.58}, {"member": "YCl2(NCO) (X = NCO, isocyanato)", "ωB97M-V": 10.34, "PBE0-D3(BJ)": 10.14, "r²SCAN-D4": 9.98, "B2GP-PLYP-D3(BJ)": 10.43, "CCSD(T)": 10.46}, {"member": "YCl2(NHMe) (X = NHMe, methylamido)", "ωB97M-V": 8.33, "PBE0-D3(BJ)": 8.21, "r²SCAN-D4": 8.12, "B2GP-PLYP-D3(BJ)": 8.35, "CCSD(T)": 8.43}, {"member": "YCl2(NHtBu) (X = NHtBu, tert-butylamido)", "note": "YCl2(NHtBu)⁺ has 1 new Y–C contact at a bonding distance (2.74 Å) and 2 new Y–H contacts at a bonding distance (2.51 Å). So this value isn't comparable with an intact ion's.", "ωB97M-V": 8.02, "PBE0-D3(BJ)": 7.88, "r²SCAN-D4": 7.82, "B2GP-PLYP-D3(BJ)": 8.02, "CCSD(T)": 8.11}, {"member": "YCl2(NMe2) (X = NMe2, dimethylamido)", "ωB97M-V": 7.89, "PBE0-D3(BJ)": 7.78, "r²SCAN-D4": 7.69, "B2GP-PLYP-D3(BJ)": 7.93, "CCSD(T)": 8.01}, {"member": "YCl2(NEtMe) (X = NEtMe, ethylmethylamido)", "note": "YCl2(NEtMe)⁺ has 1 new Y–C contact at a bonding distance (2.83 Å). So this value isn't comparable with an intact ion's.", "ωB97M-V": 7.7, "PBE0-D3(BJ)": 7.58, "r²SCAN-D4": 7.49, "B2GP-PLYP-D3(BJ)": 7.72, "CCSD(T)": 7.81}, {"member": "YCl2(NEt2) (X = NEt2, diethylamido)", "note": "YCl2(NEt2) has 2 further Y–C contacts at a bonding distance (2.93, 2.98 Å).", "ωB97M-V": 7.57, "PBE0-D3(BJ)": 7.44, "r²SCAN-D4": 7.37, "B2GP-PLYP-D3(BJ)": 7.61, "CCSD(T)": 7.7}, {"member": "YCl2(NiPr2) (X = NiPr2, diisopropylamido)", "note": "YCl2(NiPr2) has 2 further Y–C contacts at a bonding distance (2.89 Å).", "ωB97M-V": 7.51, "PBE0-D3(BJ)": 7.37, "r²SCAN-D4": 7.32, "B2GP-PLYP-D3(BJ)": 7.54}, {"member": "YCl2(OMe) (X = OMe, methoxo)", "ωB97M-V": 9.76, "PBE0-D3(BJ)": 9.58, "r²SCAN-D4": 9.46, "B2GP-PLYP-D3(BJ)": 9.87, "CCSD(T)": 9.94}, {"member": "YCl2(OEt) (X = OEt, ethoxo)", "ωB97M-V": 9.52, "PBE0-D3(BJ)": 9.33, "r²SCAN-D4": 9.19, "B2GP-PLYP-D3(BJ)": 9.67, "CCSD(T)": 9.75}, {"member": "YCl2(OiPr) (X = OiPr, isopropoxo)", "ωB97M-V": 9.41, "PBE0-D3(BJ)": 9.22, "r²SCAN-D4": 9.08, "B2GP-PLYP-D3(BJ)": 9.51, "CCSD(T)": 9.6}, {"member": "YCl2(OtBu) (X = OtBu, tert-butoxo)", "ωB97M-V": 9.3, "PBE0-D3(BJ)": 9.11, "r²SCAN-D4": 8.97, "B2GP-PLYP-D3(BJ)": 9.39, "CCSD(T)": 9.5}, {"member": "YCl2(OSiMe3) (X = OSiMe3, trimethylsiloxo)", "ωB97M-V": 9.18, "PBE0-D3(BJ)": 9.01, "r²SCAN-D4": 8.86, "B2GP-PLYP-D3(BJ)": 9.14, "CCSD(T)": 9.29}, {"member": "YCl2(SH) (X = SH, sulfanyl)", "ωB97M-V": 9.38, "PBE0-D3(BJ)": 9.23, "r²SCAN-D4": 9.16, "B2GP-PLYP-D3(BJ)": 9.35, "CCSD(T)": 9.46}, {"member": "YCl2(SMe) (X = SMe, methanethiolato)", "ωB97M-V": 8.65, "PBE0-D3(BJ)": 8.54, "r²SCAN-D4": 8.5, "B2GP-PLYP-D3(BJ)": 8.63, "CCSD(T)": 8.72}], "agreement": {"margin": 0.05, "all methods": {"on_each_member's_sign": {"agree": 26, "disagree": 0}, "on_each_pair's_order": {"agree": 304, "disagree": 5, "too_close_to_tell": 16}}, "PBE0-D3(BJ) against ωB97M-V": {"on_each_member's_sign": {"agree": 26, "disagree": 0}, "on_each_pair's_order": {"agree": 315, "disagree": 0, "too_close_to_tell": 10}, "mean_difference": -0.158, "mean_absolute_difference_as_percent_of_the_mean_size": 1.8, "mean_absolute_difference_in_changes_between_members_as_percent_of_their_mean_size": 4.3}, "r²SCAN-D4 against ωB97M-V": {"on_each_member's_sign": {"agree": 26, "disagree": 0}, "on_each_pair's_order": {"agree": 312, "disagree": 0, "too_close_to_tell": 13}, "mean_difference": -0.253, "mean_absolute_difference_as_percent_of_the_mean_size": 2.9, "mean_absolute_difference_in_changes_between_members_as_percent_of_their_mean_size": 6.2}, "B2GP-PLYP-D3(BJ) against ωB97M-V": {"on_each_member's_sign": {"agree": 26, "disagree": 0}, "on_each_pair's_order": {"agree": 308, "disagree": 3, "too_close_to_tell": 14}, "mean_difference": -0.00385, "mean_absolute_difference_as_percent_of_the_mean_size": 0.7, "mean_absolute_difference_in_changes_between_members_as_percent_of_their_mean_size": 8.0}, "CCSD(T) against ωB97M-V": {"on_each_member's_sign": {"agree": 25, "disagree": 0}, "on_each_pair's_order": {"agree": 286, "disagree": 1, "too_close_to_tell": 13}, "mean_difference": 0.0944, "mean_absolute_difference_as_percent_of_the_mean_size": 1.2, "mean_absolute_difference_in_changes_between_members_as_percent_of_their_mean_size": 6.7}}}, {"quantity": "the adiabatic electron affinity, in eV", "methods_and_checks": ["Single points in PySCF, in a triple-zeta basis with diffuse functions (quadruple zeta for CCSD(T)), on ωB97X-D3(BJ) structures, with a shared spin–orbit shift and, unless the value is vertical, zero-point energy. A member may never have been made. Each ion has the lowest form that any start reached. Other isomers weren't searched for, and may lie lower. The check that follows covers only the members that are marked as within it. On 36 measured adiabatic electron affinities of transition metals' compounds (mostly oxides and carbonyls, with only two halides), ωB97M-V is off by a mean of 0.20 eV (9.8%), which passes the limit of 12% that was set beforehand, as do its trends."], "members": [{"member": "YHCl2 (X = H)", "ωB97M-V": 1.19, "PBE0-D3(BJ)": 1.32, "r²SCAN-D4": 1.37, "B2GP-PLYP-D3(BJ)": 1.28, "CCSD(T)": 1.32}, {"member": "YMeCl2 (X = Me)", "ωB97M-V": 1.13, "PBE0-D3(BJ)": 1.26, "r²SCAN-D4": 1.3, "B2GP-PLYP-D3(BJ)": 1.24, "CCSD(T)": 1.29}, {"member": "YEtCl2 (X = Et)", "note": "YEtCl2 has 1 further Y–C contact at a bonding distance (2.68 Å) and 1 further Y–H contact at a bonding distance (2.26 Å). YEtCl2⁻ has 1 stretched or broken Y–H bond (3.32 Å). So this value isn't comparable with an intact ion's.", "ωB97M-V": 0.94, "PBE0-D3(BJ)": 1.06, "r²SCAN-D4": 1.08, "B2GP-PLYP-D3(BJ)": 1.05, "CCSD(T)": 1.1}, {"member": "Y(iPr)Cl2 (X = iPr, isopropyl)", "note": "Y(iPr)Cl2 has 2 further Y–C contacts at a bonding distance (2.76, 2.78 Å) and 2 further Y–H contacts at a bonding distance (2.44, 2.47 Å).", "ωB97M-V": 0.94, "PBE0-D3(BJ)": 1.08, "r²SCAN-D4": 1.12, "B2GP-PLYP-D3(BJ)": 1.05, "CCSD(T)": 1.11}, {"member": "Y(tBu)Cl2 (X = tBu, tert-butyl)", "note": "Y(tBu)Cl2 has 1 further Y–C contact at a bonding distance (2.55 Å).", "ωB97M-V": 1.01, "PBE0-D3(BJ)": 1.14, "r²SCAN-D4": 1.2, "B2GP-PLYP-D3(BJ)": 1.11, "CCSD(T)": 1.17}, {"member": "Y(vinyl)Cl2 (X = vinyl, vinyl)", "note": "Y(vinyl)Cl2 has 1 further Y–C contact at a bonding distance (2.60 Å) and 1 further Y–H contact at a bonding distance (2.30 Å).", "ωB97M-V": 0.99, "PBE0-D3(BJ)": 1.12, "r²SCAN-D4": 1.16, "B2GP-PLYP-D3(BJ)": 1.08, "CCSD(T)": 1.13}, {"member": "YPhCl2 (X = Ph)", "note": "YPhCl2 has 1 further Y–C contact at a bonding distance (2.65 Å) and 1 further Y–H contact at a bonding distance (2.36 Å). YPhCl2⁻ has 1 stretched or broken Y–H bond (3.39 Å). So this value isn't comparable with an intact ion's.", "ωB97M-V": 1.17, "PBE0-D3(BJ)": 1.29, "r²SCAN-D4": 1.29, "B2GP-PLYP-D3(BJ)": 1.26, "CCSD(T)": 1.31}, {"member": "Y(SiH3)Cl2 (X = SiH3, silyl)", "ωB97M-V": 1.51, "PBE0-D3(BJ)": 1.61, "r²SCAN-D4": 1.66, "B2GP-PLYP-D3(BJ)": 1.56, "CCSD(T)": 1.61}, {"member": "YFCl2 (X = F)", "ωB97M-V": 1.26, "PBE0-D3(BJ)": 1.38, "r²SCAN-D4": 1.4, "B2GP-PLYP-D3(BJ)": 1.36, "CCSD(T)": 1.39}, {"member": "YCl3 (X = Cl)", "ωB97M-V": 1.45, "PBE0-D3(BJ)": 1.54, "r²SCAN-D4": 1.59, "B2GP-PLYP-D3(BJ)": 1.52, "CCSD(T)": 1.55}, {"member": "YCl2Br (X = Br)", "ωB97M-V": 1.51, "PBE0-D3(BJ)": 1.59, "r²SCAN-D4": 1.64, "B2GP-PLYP-D3(BJ)": 1.57, "CCSD(T)": 1.6}, {"member": "YCl2I (X = I)", "ωB97M-V": 1.58, "PBE0-D3(BJ)": 1.65, "r²SCAN-D4": 1.71, "B2GP-PLYP-D3(BJ)": 1.62, "CCSD(T)": 1.66}, {"member": "YCl2(NCO) (X = NCO, isocyanato)", "ωB97M-V": 1.49, "PBE0-D3(BJ)": 1.58, "r²SCAN-D4": 1.62, "B2GP-PLYP-D3(BJ)": 1.57, "CCSD(T)": 1.61}, {"member": "YCl2(NHMe) (X = NHMe, methylamido)", "ωB97M-V": 0.91, "PBE0-D3(BJ)": 1.02, "r²SCAN-D4": 1.05, "B2GP-PLYP-D3(BJ)": 0.99, "CCSD(T)": 1.06}, {"member": "YCl2(NHtBu) (X = NHtBu, tert-butylamido)", "ωB97M-V": 0.92, "PBE0-D3(BJ)": 1.03, "r²SCAN-D4": 1.07, "B2GP-PLYP-D3(BJ)": 1.0, "CCSD(T)": 1.07}, {"member": "YCl2(NMe2) (X = NMe2, dimethylamido)", "ωB97M-V": 0.93, "PBE0-D3(BJ)": 1.04, "r²SCAN-D4": 1.08, "B2GP-PLYP-D3(BJ)": 1.01, "CCSD(T)": 1.07}, {"member": "YCl2(NEtMe) (X = NEtMe, ethylmethylamido)", "ωB97M-V": 0.93, "PBE0-D3(BJ)": 1.04, "r²SCAN-D4": 1.08, "B2GP-PLYP-D3(BJ)": 1.0, "CCSD(T)": 1.07}, {"member": "YCl2(NEt2) (X = NEt2, diethylamido)", "note": "YCl2(NEt2) has 2 further Y–C contacts at a bonding distance (2.93, 2.98 Å). YCl2(NEt2)⁻ has 1 stretched or broken Y–C bond (3.92 Å). So this value isn't comparable with an intact ion's.", "ωB97M-V": 0.9, "PBE0-D3(BJ)": 1.02, "r²SCAN-D4": 1.07, "B2GP-PLYP-D3(BJ)": 0.96, "CCSD(T)": 1.06}, {"member": "YCl2(NiPr2) (X = NiPr2, diisopropylamido)", "note": "YCl2(NiPr2) has 2 further Y–C contacts at a bonding distance (2.89 Å). YCl2(NiPr2)⁻ has 2 stretched or broken Y–C bonds (3.78, 3.90 Å). So this value isn't comparable with an intact ion's.", "ωB97M-V": 0.79, "PBE0-D3(BJ)": 0.92, "r²SCAN-D4": 0.96, "B2GP-PLYP-D3(BJ)": 0.85}, {"member": "YCl2(OMe) (X = OMe, methoxo)", "ωB97M-V": 0.99, "PBE0-D3(BJ)": 1.12, "r²SCAN-D4": 1.15, "B2GP-PLYP-D3(BJ)": 1.08, "CCSD(T)": 1.12}, {"member": "YCl2(OEt) (X = OEt, ethoxo)", "ωB97M-V": 1.0, "PBE0-D3(BJ)": 1.13, "r²SCAN-D4": 1.17, "B2GP-PLYP-D3(BJ)": 1.08, "CCSD(T)": 1.13}, {"member": "YCl2(OiPr) (X = OiPr, isopropoxo)", "ωB97M-V": 1.0, "PBE0-D3(BJ)": 1.13, "r²SCAN-D4": 1.17, "B2GP-PLYP-D3(BJ)": 1.09, "CCSD(T)": 1.14}, {"member": "YCl2(OtBu) (X = OtBu, tert-butoxo)", "ωB97M-V": 1.0, "PBE0-D3(BJ)": 1.12, "r²SCAN-D4": 1.17, "B2GP-PLYP-D3(BJ)": 1.08, "CCSD(T)": 1.14}, {"member": "YCl2(OSiMe3) (X = OSiMe3, trimethylsiloxo)", "ωB97M-V": 1.11, "PBE0-D3(BJ)": 1.23, "r²SCAN-D4": 1.27, "B2GP-PLYP-D3(BJ)": 1.21}, {"member": "YCl2(SH) (X = SH, sulfanyl)", "ωB97M-V": 1.35, "PBE0-D3(BJ)": 1.44, "r²SCAN-D4": 1.47, "B2GP-PLYP-D3(BJ)": 1.42, "CCSD(T)": 1.46}, {"member": "YCl2(SMe) (X = SMe, methanethiolato)", "ωB97M-V": 1.26, "PBE0-D3(BJ)": 1.35, "r²SCAN-D4": 1.4, "B2GP-PLYP-D3(BJ)": 1.34, "CCSD(T)": 1.4}], "agreement": {"margin": 0.05, "all methods": {"on_each_member's_sign": {"agree": 26, "disagree": 0}, "on_each_pair's_order": {"agree": 259, "disagree": 0, "too_close_to_tell": 66}}, "PBE0-D3(BJ) against ωB97M-V": {"on_each_member's_sign": {"agree": 26, "disagree": 0}, "on_each_pair's_order": {"agree": 271, "disagree": 0, "too_close_to_tell": 54}, "mean_difference": 0.113, "mean_absolute_difference_as_percent_of_the_mean_size": 10.1, "mean_absolute_difference_in_changes_between_members_as_percent_of_their_mean_size": 8.0}, "r²SCAN-D4 against ωB97M-V": {"on_each_member's_sign": {"agree": 26, "disagree": 0}, "on_each_pair's_order": {"agree": 269, "disagree": 0, "too_close_to_tell": 56}, "mean_difference": 0.153, "mean_absolute_difference_as_percent_of_the_mean_size": 13.6, "mean_absolute_difference_in_changes_between_members_as_percent_of_their_mean_size": 8.7}, "B2GP-PLYP-D3(BJ) against ωB97M-V": {"on_each_member's_sign": {"agree": 26, "disagree": 0}, "on_each_pair's_order": {"agree": 265, "disagree": 0, "too_close_to_tell": 60}, "mean_difference": 0.0815, "mean_absolute_difference_as_percent_of_the_mean_size": 7.2, "mean_absolute_difference_in_changes_between_members_as_percent_of_their_mean_size": 8.0}, "CCSD(T) against ωB97M-V": {"on_each_member's_sign": {"agree": 24, "disagree": 0}, "on_each_pair's_order": {"agree": 216, "disagree": 0, "too_close_to_tell": 60}, "mean_difference": 0.134, "mean_absolute_difference_as_percent_of_the_mean_size": 11.7, "mean_absolute_difference_in_changes_between_members_as_percent_of_their_mean_size": 10.3}}}, {"quantity": "the peak of the total cross section for ionisation by electrons, in Å²", "methods_and_checks": ["The binary-encounter-Bethe (BEB) model, on PySCF's Hartree–Fock orbitals with its threshold moved to DFT's ionisation energy, or on G₀W₀'s levels from ωB97X-D3(BJ). Both have core potentials beyond Ne. On 1 measured peak cross section of a transition metal's compound, BEB on Hartree–Fock's levels is off by 0.30 Å² (2.0%), but that is too few to judge."], "members": [{"member": "YHCl2 (X = H)", "BEB on Hartree–Fock's levels": 10.9, "BEB on G₀W₀'s levels": 12.1}, {"member": "YMeCl2 (X = Me)", "BEB on Hartree–Fock's levels": 13.6, "BEB on G₀W₀'s levels": 15.1}, {"member": "YEtCl2 (X = Et)", "note": "YEtCl2 has 1 further Y–C contact at a bonding distance (2.68 Å) and 1 further Y–H contact at a bonding distance (2.26 Å).", "BEB on Hartree–Fock's levels": 15.9, "BEB on G₀W₀'s levels": 17.7}, {"member": "Y(iPr)Cl2 (X = iPr, isopropyl)", "note": "Y(iPr)Cl2 has 2 further Y–C contacts at a bonding distance (2.76, 2.78 Å) and 2 further Y–H contacts at a bonding distance (2.44, 2.47 Å).", "BEB on Hartree–Fock's levels": 18.5, "BEB on G₀W₀'s levels": 20.7}, {"member": "Y(tBu)Cl2 (X = tBu, tert-butyl)", "note": "Y(tBu)Cl2 has 1 further Y–C contact at a bonding distance (2.55 Å).", "BEB on Hartree–Fock's levels": 21.0, "BEB on G₀W₀'s levels": 23.6}, {"member": "Y(vinyl)Cl2 (X = vinyl, vinyl)", "note": "Y(vinyl)Cl2 has 1 further Y–C contact at a bonding distance (2.60 Å) and 1 further Y–H contact at a bonding distance (2.30 Å).", "BEB on Hartree–Fock's levels": 15.0, "BEB on G₀W₀'s levels": 16.6}, {"member": "YPhCl2 (X = Ph)", "note": "YPhCl2 has 1 further Y–C contact at a bonding distance (2.65 Å) and 1 further Y–H contact at a bonding distance (2.36 Å).", "BEB on Hartree–Fock's levels": 22.6, "BEB on G₀W₀'s levels": 25.3}, {"member": "Y(SiH3)Cl2 (X = SiH3, silyl)", "BEB on Hartree–Fock's levels": 15.0, "BEB on G₀W₀'s levels": 16.6}, {"member": "YFCl2 (X = F)", "BEB on Hartree–Fock's levels": 10.8, "BEB on G₀W₀'s levels": 12.1}, {"member": "YCl3 (X = Cl)", "BEB on Hartree–Fock's levels": 13.1, "BEB on G₀W₀'s levels": 14.6}, {"member": "YCl2Br (X = Br)", "BEB on Hartree–Fock's levels": 13.9, "BEB on G₀W₀'s levels": 15.5}, {"member": "YCl2I (X = I)", "BEB on Hartree–Fock's levels": 15.1, "BEB on G₀W₀'s levels": 16.7}, {"member": "YCl2(NCO) (X = NCO, isocyanato)", "BEB on Hartree–Fock's levels": 13.8, "BEB on G₀W₀'s levels": 15.6}, {"member": "YCl2(NHMe) (X = NHMe, methylamido)", "BEB on Hartree–Fock's levels": 15.5, "BEB on G₀W₀'s levels": 17.3}, {"member": "YCl2(NHtBu) (X = NHtBu, tert-butylamido)", "BEB on Hartree–Fock's levels": 22.8, "BEB on G₀W₀'s levels": 25.6}, {"member": "YCl2(NMe2) (X = NMe2, dimethylamido)", "BEB on Hartree–Fock's levels": 18.0, "BEB on G₀W₀'s levels": 20.1}, {"member": "YCl2(NEtMe) (X = NEtMe, ethylmethylamido)", "BEB on Hartree–Fock's levels": 20.4, "BEB on G₀W₀'s levels": 22.9}, {"member": "YCl2(NEt2) (X = NEt2, diethylamido)", "note": "YCl2(NEt2) has 2 further Y–C contacts at a bonding distance (2.93, 2.98 Å).", "BEB on Hartree–Fock's levels": 22.6, "BEB on G₀W₀'s levels": 25.5}, {"member": "YCl2(NiPr2) (X = NiPr2, diisopropylamido)", "note": "YCl2(NiPr2) has 2 further Y–C contacts at a bonding distance (2.89 Å).", "BEB on Hartree–Fock's levels": 27.5, "BEB on G₀W₀'s levels": 31.2}, {"member": "YCl2(OMe) (X = OMe, methoxo)", "BEB on Hartree–Fock's levels": 14.5, "BEB on G₀W₀'s levels": 16.2}, {"member": "YCl2(OEt) (X = OEt, ethoxo)", "BEB on Hartree–Fock's levels": 16.8, "BEB on G₀W₀'s levels": 18.9}, {"member": "YCl2(OiPr) (X = OiPr, isopropoxo)", "BEB on Hartree–Fock's levels": 19.3, "BEB on G₀W₀'s levels": 21.7}, {"member": "YCl2(OtBu) (X = OtBu, tert-butoxo)", "BEB on Hartree–Fock's levels": 21.7, "BEB on G₀W₀'s levels": 24.5}, {"member": "YCl2(OSiMe3) (X = OSiMe3, trimethylsiloxo)", "BEB on Hartree–Fock's levels": 23.1, "BEB on G₀W₀'s levels": 25.7}, {"member": "YCl2(SH) (X = SH, sulfanyl)", "BEB on Hartree–Fock's levels": 14.1, "BEB on G₀W₀'s levels": 15.6}, {"member": "YCl2(SMe) (X = SMe, methanethiolato)", "BEB on Hartree–Fock's levels": 16.7, "BEB on G₀W₀'s levels": 18.6}], "agreement": {"BEB on G₀W₀'s levels against BEB on Hartree–Fock's levels": {"on_each_member's_sign": {"agree": 26, "disagree": 0}, "on_each_pair's_order": {"agree": 320, "disagree": 1, "too_close_to_tell": 4}, "mean_difference": 2.07, "mean_absolute_difference_as_percent_of_the_mean_size": 11.9, "mean_absolute_difference_in_changes_between_members_as_percent_of_their_mean_size": 14.1}}}, {"quantity": "the mean static electronic polarisability, in Å³", "methods_and_checks": ["ωB97M-V without its VV10 term, in PySCF, with all electrons in x2c-TZVPPall and diffuse functions. The polarisability is the electronic part alone, from the dipole in small static fields. The check that follows covers only the members that are marked as within it. On 16 measured polarisabilities (of hydrides, halides, three metallocenes and OsO4), ωB97M-V is off by a mean of 0.31 Å³ (3.6%), which passes the limit of 6% that was set beforehand, as do its trends."], "members": [{"member": "YHCl2 (X = H)", "ωB97M-V": 10.4}, {"member": "YMeCl2 (X = Me)", "ωB97M-V": 12.0}, {"member": "YEtCl2 (X = Et)", "note": "YEtCl2 has 1 further Y–C contact at a bonding distance (2.68 Å) and 1 further Y–H contact at a bonding distance (2.26 Å).", "ωB97M-V": 13.6}, {"member": "Y(iPr)Cl2 (X = iPr, isopropyl)", "note": "Y(iPr)Cl2 has 2 further Y–C contacts at a bonding distance (2.76, 2.78 Å) and 2 further Y–H contacts at a bonding distance (2.44, 2.47 Å).", "ωB97M-V": 15.6}, {"member": "Y(tBu)Cl2 (X = tBu, tert-butyl)", "note": "Y(tBu)Cl2 has 1 further Y–C contact at a bonding distance (2.55 Å).", "ωB97M-V": 17.7}, {"member": "Y(vinyl)Cl2 (X = vinyl, vinyl)", "note": "Y(vinyl)Cl2 has 1 further Y–C contact at a bonding distance (2.60 Å) and 1 further Y–H contact at a bonding distance (2.30 Å).", "ωB97M-V": 13.2}, {"member": "YPhCl2 (X = Ph)", "note": "YPhCl2 has 1 further Y–C contact at a bonding distance (2.65 Å) and 1 further Y–H contact at a bonding distance (2.36 Å).", "ωB97M-V": 20.3}, {"member": "Y(SiH3)Cl2 (X = SiH3, silyl)", "ωB97M-V": 15.6}, {"member": "YFCl2 (X = F)", "ωB97M-V": 9.32}, {"member": "YCl3 (X = Cl)", "ωB97M-V": 11.7}, {"member": "YCl2Br (X = Br)", "ωB97M-V": 12.9}, {"member": "YCl2I (X = I)", "ωB97M-V": 15.1}, {"member": "YCl2(NCO) (X = NCO, isocyanato)", "ωB97M-V": 13.0}, {"member": "YCl2(NHMe) (X = NHMe, methylamido)", "ωB97M-V": 13.2}, {"member": "YCl2(NHtBu) (X = NHtBu, tert-butylamido)", "ωB97M-V": 18.7}, {"member": "YCl2(NMe2) (X = NMe2, dimethylamido)", "ωB97M-V": 15.1}, {"member": "YCl2(NEtMe) (X = NEtMe, ethylmethylamido)", "ωB97M-V": 16.9}, {"member": "YCl2(NEt2) (X = NEt2, diethylamido)", "note": "YCl2(NEt2) has 2 further Y–C contacts at a bonding distance (2.93, 2.98 Å).", "ωB97M-V": 18.5}, {"member": "YCl2(NiPr2) (X = NiPr2, diisopropylamido)", "note": "YCl2(NiPr2) has 2 further Y–C contacts at a bonding distance (2.89 Å).", "ωB97M-V": 22.0}, {"member": "YCl2(OMe) (X = OMe, methoxo)", "ωB97M-V": 12.3}, {"member": "YCl2(OEt) (X = OEt, ethoxo)", "ωB97M-V": 14.2}, {"member": "YCl2(OiPr) (X = OiPr, isopropoxo)", "ωB97M-V": 16.1}, {"member": "YCl2(OtBu) (X = OtBu, tert-butoxo)", "ωB97M-V": 17.9}, {"member": "YCl2(OSiMe3) (X = OSiMe3, trimethylsiloxo)", "ωB97M-V": 19.3}, {"member": "YCl2(SH) (X = SH, sulfanyl)", "ωB97M-V": 13.2}, {"member": "YCl2(SMe) (X = SMe, methanethiolato)", "ωB97M-V": 15.1}]}]}